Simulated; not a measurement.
{"material": "amorphous Si₀.₈B₀.₂O₁.₉ on 4H-SiC", "family": "amorphous insulators on GaN and silicon carbide", "design": {"channel": "4H-SiC", "host": "Si", "guest": "B", "share": 0.2, "nitrogen": 0}, "what": "one cell of amorphous Si₀.₈B₀.₂O₁.₉", "formula": "B8O76Si32", "method": "Quenched from the melt with the learned potential PET-MAD, which also gave the vibrations, and relaxed with its cell in r²SCAN (our DFT code). The gap with vibrations is from one snapshot, so its difference from the gap at rest is noisy. A gap is at Γ. It passes over one filled level for every 20 anions, and up to as many empty ones that are spread over fewer than ten atoms. The optical permittivity is from r²SCAN in VASP.", "check_against_measurements": {"summary": "Barriers for holes were compared with 18 photoemission values from three groups, mostly of simple oxides on GaN. A change of insulator within one group's values was 0.63 eV off, against 1.03 eV for predicting no change, but among the metal oxides alone it was hardly better than predicting no change. Barriers for electrons failed the same check (1.6 eV off, no better than no change), and oxynitrides, the interface's own dipole and the other properties are unchecked.", "properties": {"barrier for holes": {"bar": "missed, with an error in a change of 0.63 eV, where 0.5 was allowed and predicting no change gives 1.03", "least_change_taken_as_resolved": "0.65 eV"}}, "failed": {"barrier for electrons": "an error in a change of 1.63 eV, against a bar of 0.50 and 1.60 for predicting no change"}}, "known_limit": "Against 12 measured cases on GaN and SiC, ten of this method's conduction edges were within about 0.8 eV, as often high as low. MgO's was about 3 eV too low, and that of an oxide of Al and Ti 1.5 eV too high. So a change in the barrier for electrons between insulators was no better than predicting none.", "caveats": ["By our own rule, a cell is partly crystallised if its cations' strongest Bragg peak is over half a perfect crystal's. Glassy ones have 0.15 to 0.4 of it, and some lie between.", "The hybrid's gaps of these glasses can miss those of real films by about 2 eV either way. Silica's is 9.9 eV against a measured 8.9 (Afanas'ev and Stesmans, 2000), and MgO's barriers on GaN are 2.3 eV for holes and 0.1 for electrons, against a measured 1.2 and 2.8 (Supardan and colleagues, 2019)."], "quench_ps": 13.8, "partly_crystallised": false, "density_g_cm3": 2.276, "optical_permittivity_zz": 2.203, "gap_ev": {"r2scan": 6.315, "hse06": 7.459, "dielectric_dependent_pbe0": 10.373, "dielectric_dependent_pbe0_with_vibrations": 9.883}, "cations": {"B": {"anions_around": 2.875, "median_bond_angstrom": 1.362}, "Si": {"anions_around": 4.0, "median_bond_angstrom": 1.621}}, "largest_force_left_ev_angstrom": 0.039, "structure_from_learned_potential": {"lattice_angstrom": [[11.697, 0.0, 0.0], [0.0, 11.697, 0.0], [0.0, 0.0, 11.697]], "sites_fractional": [["O", 0.4098, 0.1272, 0.1786], ["O", 0.9925, 0.8267, 0.469], ["O", 0.7489, 0.8829, 0.0651], ["O", 0.2855, 0.7749, 0.249], ["O", 0.6112, 0.3616, 0.5015], ["O", 0.682, 0.1508, 0.5058], ["O", 0.8906, 0.7176, 0.0964], ["Si", 0.7227, 0.6388, 0.5502], ["O", 0.5904, 0.6098, 0.5179], ["O", 0.6835, 0.9547, 0.3976], ["O", 0.5574, 0.8519, 0.8199], ["O", 0.4865, 0.0385, 0.4716], ["O", 0.2166, 0.4759, 0.7118], ["O", 0.349, 0.7465, 0.995], ["Si", 0.1763, 0.5171, 0.8384], ["O", 0.2824, 0.539, 0.9267], ["Si", 0.3702, 0.6994, 0.6654], ["Si", 0.2893, 0.8245, 0.8973], ["O", 0.816, 0.5577, 0.4855], ["O", 0.5719, 0.7565, 0.3525], ["O", 0.0888, 0.0318, 0.0356], ["Si", 0.2911, 0.1217, 0.2497], ["Si", 0.5464, 0.1164, 0.1705], ["Si", 0.6377, 0.5733, 0.0231], ["Si", 0.6122, 0.0695, 0.4188], ["O", 0.8586, 0.3213, 0.1724], ["Si", 0.2045, 0.8755, 0.2955], ["O", 0.9137, 0.9257, 0.6532], ["O", 0.6368, 0.9908, 0.9414], ["B", 0.9961, 0.6845, 0.0895], ["Si", 0.9539, 0.4044, 0.872], ["Si", 0.9757, 0.3555, 0.1059], ["O", 0.0718, 0.8335, 0.2828], ["O", 0.1519, 0.8447, 0.9177], ["O", 0.013, 0.7202, 0.6665], ["O", 0.444, 0.3475, 0.3517], ["B", 0.6585, 0.9547, 0.0505], ["O", 0.5908, 0.9879, 0.1384], ["O", 0.5017, 0.5721, 0.9929], ["O", 0.7129, 0.2349, 0.9068], ["Si", 0.7939, 0.226, 0.794], ["O", 0.9158, 0.279, 0.8294], ["B", 0.6504, 0.9132, 0.8543], ["O", 0.1817, 0.5829, 0.3052], ["O", 0.8192, 0.5183, 0.2642], ["B", 0.4614, 0.9869, 0.5722], ["O", 0.3388, 0.9565, 0.8924], ["O", 0.244, 0.9923, 0.2362], ["O", 0.7496, 0.8903, 0.8004], ["Si", 0.277, 0.0798, 0.861], ["Si", 0.1164, 0.4612, 0.3089], ["Si", 0.7556, 0.4111, 0.1998], ["B", 0.0067, 0.6823, 0.777], ["O", 0.9549, 0.6775, 0.3384], ["O", 0.21, 0.3736, 0.3574], ["O", 0.3126, 0.7481, 0.7823], ["O", 0.4089, 0.3694, 0.7526], ["Si", 0.3379, 0.4406, 0.6577], ["O", 0.7091, 0.5915, 0.905], ["O", 0.0915, 0.4131, 0.8706], ["Si", 0.3221, 0.3151, 0.4106], ["Si", 0.0114, 0.8432, 0.6036], ["O", 0.346, 0.5823, 0.1489], ["O", 0.6012, 0.2, 0.0739], ["O", 0.0946, 0.6514, 0.0793], ["O", 0.5348, 0.2126, 0.6614], ["Si", 0.6927, 0.8201, 0.3812], ["B", 0.6088, 0.2192, 0.9578], ["O", 0.9246, 0.4359, 0.004], ["O", 0.3925, 0.623, 0.373], ["O", 0.329, 0.3604, 0.5434], ["O", 0.1486, 0.0457, 0.819], ["O", 0.548, 0.9557, 0.6459], ["Si", 0.4535, 0.2404, 0.7697], ["O", 0.1347, 0.902, 0.6276], ["B", 0.0062, 0.7785, 0.3641], ["O", 0.5112, 0.2291, 0.8947], ["Si", 0.7679, 0.7678, 0.138], ["O", 0.6661, 0.681, 0.1066], ["O", 0.5926, 0.1349, 0.2995], ["Si", 0.3675, 0.6093, 0.0142], ["O", 0.287, 0.7455, 0.5652], ["O", 0.5793, 0.5218, 0.3264], ["O", 0.8786, 0.4874, 0.7902], ["O", 0.3516, 0.9607, 0.6034], ["O", 0.3502, 0.1484, 0.7673], ["Si", 0.8613, 0.9667, 0.7733], ["O", 0.3971, 0.5657, 0.6446], ["O", 0.1935, 0.1911, 0.1807], ["Si", 0.5754, 0.3892, 0.3686], ["O", 0.7447, 0.7665, 0.4981], ["Si", 0.8037, 0.6034, 0.8056], ["O", 0.9522, 0.9483, 0.8755], ["O", 0.7402, 0.6318, 0.686], ["O", 0.7404, 0.2888, 0.6809], ["O", 0.4919, 0.7629, 0.6526], ["O", 0.7738, 0.7965, 0.2719], ["Si", 0.3014, 0.6395, 0.267], ["Si", 0.6437, 0.2562, 0.587], ["Si", 0.0826, 0.9657, 0.9129], ["Si", 0.2505, 0.8793, 0.5568], ["O", 0.6838, 0.4598, 0.09], ["B", 0.5326, 0.8561, 0.7066], ["O", 0.2266, 0.9053, 0.4267], ["O", 0.0672, 0.4194, 0.1866], ["O", 0.6714, 0.3391, 0.283], ["O", 0.9039, 0.6962, 0.8349], ["O", 0.8171, 0.0954, 0.7605], ["O", 0.3041, 0.1795, 0.3768], ["Si", 0.529, 0.6311, 0.394], ["Si", 0.8969, 0.5564, 0.373], ["O", 0.2521, 0.1658, 0.9686], ["O", 0.0048, 0.471, 0.3921], ["Si", 0.1427, 0.1597, 0.0562], ["O", 0.0968, 0.6292, 0.826], ["O", 0.0369, 0.248, 0.044]]}, "structure_after_r2scan": {"lattice_angstrom": [[11.62, 0.027, -0.166], [0.027, 11.936, -0.154], [-0.166, -0.154, 11.582]], "sites_fractional": [["O", 0.4071, 0.118, 0.1798], ["O", 0.9879, 0.8286, 0.4643], ["O", 0.7386, 0.8705, 0.0609], ["O", 0.2826, 0.7753, 0.2517], ["O", 0.6144, 0.3577, 0.5025], ["O", 0.6777, 0.1467, 0.5132], ["O", 0.8899, 0.7182, 0.0993], ["Si", 0.7288, 0.6426, 0.5534], ["O", 0.5971, 0.6088, 0.5177], ["O", 0.6763, 0.95, 0.4041], ["O", 0.5632, 0.8454, 0.8147], ["O", 0.4806, 0.0358, 0.4728], ["O", 0.2123, 0.4723, 0.7079], ["O", 0.3565, 0.7517, 0.9962], ["Si", 0.174, 0.5242, 0.8326], ["O", 0.2831, 0.5491, 0.921], ["Si", 0.3687, 0.6984, 0.663], ["Si", 0.2972, 0.8296, 0.898], ["O", 0.8262, 0.5649, 0.4914], ["O", 0.5776, 0.7481, 0.3494], ["O", 0.0871, 0.0364, 0.0307], ["Si", 0.2895, 0.1167, 0.2521], ["Si", 0.545, 0.1113, 0.1714], ["Si", 0.6391, 0.5706, 0.0264], ["Si", 0.6076, 0.065, 0.4232], ["O", 0.8595, 0.3215, 0.1703], ["Si", 0.1998, 0.8749, 0.2953], ["O", 0.9106, 0.9399, 0.6417], ["O", 0.6386, 0.9888, 0.9381], ["B", 0.9951, 0.6858, 0.0853], ["Si", 0.9518, 0.4092, 0.8711], ["Si", 0.9748, 0.3558, 0.1041], ["O", 0.0669, 0.8307, 0.278], ["O", 0.1594, 0.8493, 0.9183], ["O", 0.9915, 0.7335, 0.6684], ["O", 0.4458, 0.3418, 0.349], ["B", 0.6548, 0.9496, 0.0474], ["O", 0.5896, 0.9858, 0.1358], ["O", 0.5029, 0.5737, 0.9914], ["O", 0.7193, 0.2325, 0.9193], ["Si", 0.794, 0.2268, 0.8023], ["O", 0.9172, 0.2837, 0.8299], ["B", 0.6539, 0.9122, 0.8491], ["O", 0.185, 0.5828, 0.3026], ["O", 0.8185, 0.5143, 0.2697], ["B", 0.4592, 0.981, 0.5714], ["O", 0.3455, 0.96, 0.8947], ["O", 0.24, 0.9899, 0.24], ["O", 0.7514, 0.896, 0.791], ["Si", 0.2811, 0.0801, 0.8623], ["Si", 0.1206, 0.4637, 0.3089], ["Si", 0.7556, 0.4087, 0.2009], ["B", 0.0025, 0.688, 0.7754], ["O", 0.957, 0.6747, 0.3361], ["O", 0.2146, 0.3754, 0.3535], ["O", 0.3191, 0.7542, 0.7812], ["O", 0.4055, 0.3708, 0.7575], ["Si", 0.3368, 0.4411, 0.6594], ["O", 0.7113, 0.5912, 0.9106], ["O", 0.0888, 0.4271, 0.8713], ["Si", 0.3248, 0.3139, 0.4091], ["Si", 0.0043, 0.8488, 0.6006], ["O", 0.3478, 0.5894, 0.1463], ["O", 0.5985, 0.1944, 0.0781], ["O", 0.0929, 0.6525, 0.069], ["O", 0.5258, 0.2162, 0.6577], ["Si", 0.6938, 0.8186, 0.3844], ["B", 0.612, 0.2185, 0.9634], ["O", 0.9214, 0.4361, 0.0044], ["O", 0.3953, 0.6264, 0.3736], ["O", 0.3335, 0.3614, 0.5429], ["O", 0.1527, 0.0433, 0.8164], ["O", 0.5497, 0.9471, 0.6416], ["Si", 0.451, 0.2437, 0.7707], ["O", 0.132, 0.8972, 0.6315], ["B", 0.0038, 0.7773, 0.3599], ["O", 0.5169, 0.2348, 0.8943], ["Si", 0.7667, 0.7655, 0.1412], ["O", 0.6683, 0.6732, 0.1172], ["O", 0.5925, 0.1297, 0.3034], ["Si", 0.3703, 0.6161, 0.0123], ["O", 0.28, 0.7426, 0.5637], ["O", 0.5765, 0.5149, 0.3268], ["O", 0.8733, 0.4874, 0.7884], ["O", 0.3505, 0.9549, 0.6051], ["O", 0.3509, 0.1494, 0.7702], ["Si", 0.8616, 0.9721, 0.7667], ["O", 0.393, 0.5654, 0.6484], ["O", 0.1911, 0.1865, 0.1836], ["Si", 0.5769, 0.3855, 0.3684], ["O", 0.7473, 0.7677, 0.503], ["Si", 0.8038, 0.6035, 0.811], ["O", 0.9573, 0.9432, 0.8653], ["O", 0.7405, 0.6379, 0.6913], ["O", 0.733, 0.2867, 0.6912], ["O", 0.4902, 0.7589, 0.6436], ["O", 0.7771, 0.8028, 0.2753], ["Si", 0.3019, 0.6427, 0.2664], ["Si", 0.639, 0.2547, 0.5902], ["Si", 0.0871, 0.966, 0.9083], ["Si", 0.2462, 0.8751, 0.5592], ["O", 0.6817, 0.4565, 0.0898], ["B", 0.5348, 0.8494, 0.7004], ["O", 0.219, 0.904, 0.4292], ["O", 0.0673, 0.4222, 0.1853], ["O", 0.6732, 0.337, 0.2821], ["O", 0.9076, 0.6906, 0.8451], ["O", 0.819, 0.0989, 0.7671], ["O", 0.3048, 0.1799, 0.3791], ["Si", 0.5333, 0.6276, 0.3925], ["Si", 0.9023, 0.5576, 0.3761], ["O", 0.2528, 0.1659, 0.9706], ["O", 0.0127, 0.4757, 0.3956], ["Si", 0.1418, 0.1612, 0.0545], ["O", 0.1018, 0.6369, 0.8077], ["O", 0.0382, 0.2511, 0.0403]]}, "run_times": ["r²SCAN and HSE06 on the channel's crystal in our DFT code (8 atoms): 8 s on 16 vCPUs (Intel Xeon).", "melt, quench and vibrations of the glass with PET-MAD, 6 runs (116 atoms): 1,017 to 2,958 s each on 4 vCPUs (AMD EPYC, Intel Xeon).", "r²SCAN relaxation of the glass in our DFT code, 6 runs (116 atoms): 87 to 425 s each on 16 vCPUs (AMD EPYC, Intel Xeon).", "levels of the glass in our DFT code, once with HSE06 and twice with dielectric-dependent PBE0, 6 runs (116 atoms): 215 to 599 s each on 16 vCPUs (AMD EPYC, Intel Xeon).", "melt and quench of the insulator on the channel with PET-MAD, 10 runs (296 atoms): 900 to 2,930 s each on 16 vCPUs (AMD EPYC, Intel Xeon).", "r²SCAN relaxation of the stack in our DFT code, 10 runs (392 atoms): 201 to 431 s each on 16 vCPUs (Intel Xeon)."]}